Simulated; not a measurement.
{"formula": "GeTe", "space_group": "Pmmn", "property": "Seebeck coefficient against doping and temperature", "of": {"carriers": "electrons"}, "method": {"name": "Boltzmann equation at a constant relaxation time, on HSE06's bands with spin–orbit coupling, as our own script fitted them to its levels and r²SCAN's", "program": "The DFT code and BoltzTraP2 26.3.1", "known_error": "In our tests on 16 doped crystals with gaps under 1 eV in r²SCAN, it missed 66 measured coefficients by 20 μV/K in the median, and nine in ten by under 70."}, "notes": ["BoltzTraP2 interpolated the bands from 843 k-points that symmetry leaves distinct, and misses further points near the edges by about 13 meV.", "The undoped values hang on the gap, and the coefficient above all on the assumption that electrons and holes have the same relaxation time. At 300 K they hold only for a perfect crystal, since a real one's defects can outnumber so few carriers.", "Each mass is that of one parabolic band with as many electrons and the same conductivity or Seebeck coefficient. Those are of the electrons alone, and count the undoped crystal's own among them.", "The values without an axis are for grains of all orientations side by side.", "While one sign of carrier conducts, the coefficient depends on how the relaxation time changes with energy, and not on its length. The second set of values has scattering in proportion to the density of states, which in doped crystals missed measurements by more, nearly always falling short, and sometimes had the wrong sign.", "Doping only moves the Fermi level in the static crystal's bands, which is crude at 10²¹ per cm³. Phonon drag and polarons are left out, and whether the crystal can be so doped or so heated isn't calculated."], "caution": "Some of these results are doubtful; see the notes after them.", "values": {"seebeck_coefficient_microvolt_per_K": null}, "structure": {"origin_choice": 2, "cell": {"a": 4.188, "b": 5.954, "c": 4.285}, "sites": [["Ge", "2a", 0.25, 0.25, 0.1928], ["Te", "2b", 0.25, 0.75, 0.2515]], "relaxed_in": "r²SCAN+rVV10", "starting_structure": "a calculated one from the Alexandria database"}, "ground_state": {"method": "r²SCAN+rVV10", "program": "dft", "energy_above_hull_meV_per_atom": 46, "magnetic_order": "none"}, "notes_on_the_results": {"notes": ["The interpolation misses further points near the edges by about 13 meV, which is more than our check allows. So the figures are only a guide, and aren't counted as this crystal's values.", "The bands are r²SCAN's, corrected by a fit to HSE06's own levels at 87 k-points. Near the edges the fit misses a point that is left out of it by about 8 meV, on average.", "The bands have a gap of 0.45 eV, against a gap of 0.22 eV in r²SCAN with spin–orbit coupling.", "Within 0.3 eV of their bottom, the conduction bands have minima at a point near k = (0.02, 0.43, 0.5) (2 valleys), at the zone-boundary point k = (0.5, 0.5, 0) (one valley, shared by 2 bands, 0.02 eV higher), at a point near k = (0.5, 0.37, 0) (2 valleys, 0.20 eV higher), at a point near k = (0.06, 0.5, 0.5) (2 valleys, 0.23 eV higher) and further off at other points. Here k is in the reciprocal axes of the conventional cell. Valleys with a barrier of under 15 meV between them count as one.", "The undoped crystal's own electrons and holes change the coefficient by 10 μV/K or more up to 10¹⁸ per cm³ at 600 K and up to 10¹⁹ at 900 K, and the second set's often at heavier doping and lower temperature too. Those values, of which some even have their sign reversed, hang on the gap, and on giving electrons and holes the same relaxation time.", "The highest power factor is sought among the dopings of 10¹⁷ to 10²¹ per cm³ that give the coefficient the carriers' own sign, and leave the Fermi level within 0.5 eV of the gap. At 300, 600 and 900 K it is still rising at one of those limits. At 300 K its coefficient is under 100 μV/K in size, so the carriers' own conduction of heat would leave a poor thermoelectric.", "The remaining notes are on the crystal's structure and ground state.", "The crystal lies 46 meV per atom above another structure of this formula, one from Alexandria in space group R-3m, whose strongest bonds, judged by their lengths, form layers.", "Another structure of this formula, one from the Materials Project in space group R3m, lies 21 meV per atom below the crystal.", "In r²SCAN+rVV10, a gap as narrow as this crystal's is often half the real one, or less."]}, "run_times": {"this_property": ["r²SCAN single point, 2 runs (4 atoms): 5 s (90 k-points) and 6 s (350 k-points) on 4 vCPUs (AMD EPYC).", "r²SCAN single point with band energies, 6 runs (4 atoms, 216 k-points): from 7 s (bands at 39 k-points) to 13 s (bands at 217 k-points) on 4 vCPUs (AMD EPYC), summing to 54 s.", "r²SCAN+SOC single point with band energies, 7 runs (4 atoms, 200 k-points): from 5 s (bands at 72 k-points) to 21 s (bands at 142 k-points) on 16 vCPUs, summing to 85 s.", "r²SCAN+SOC single point with band energies, 3 runs (4 atoms, 200 k-points): from 14 s (bands at 10 k-points) to 17 s (bands at 22 k-points) on 4 vCPUs (Intel Xeon), summing to 47 s.", "Gaussian-process model of a hybrid's correction to the bands, 4 runs: 4 to 5 s each on 4 vCPUs (Intel Xeon), summing to 18 s.", "HSE06+SOC single point with band energies, 3 runs (4 atoms, 64 k-points, light settings): from 44 s to 74 s (both of those: bands at 20 k-points) on 16 vCPUs (Intel Xeon), summing to 2.7 min.", "BoltzTraP2, band interpolation and Boltzmann transport (4 atoms, 8 bands, 843 irreducible k-points): 47 s on 4 vCPUs (Intel Xeon).", "BoltzTraP2, band interpolation and search for valleys (4 atoms, 8 bands, 843 irreducible k-points): 44 s on 4 vCPUs (Intel Xeon).", "Together these used 81 vCPU-minutes."]}}